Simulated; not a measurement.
{"formula": "CePt4B", "space_group": "P6/mmm", "property": "a calculation that gave no result", "of": {"calculation": "small strains"}, "method": {"name": "small strains, for the crystal as relaxed in r²SCAN", "program": "The DFT code for the ground state"}, "notes": ["The remaining notes are on the crystal's structure and ground state.", "r²SCAN leaves the 4f electron of trivalent Ce at the Fermi level, which can make an insulator a metal. A partly filled 4f shell has several states in r²SCAN, and a calculation can end in one that is up to 0.1 eV per atom above the lowest.", "r²SCAN can give a metal moments that are too large, or that the real one lacks, and can choose the wrong order."], "caution": "The crystal's structure or ground state is in some doubt; see the notes after the results.", "structure": {"cell": {"a": 5.464, "c": 7.665}, "sites": [["Ce", "1a", 0, 0, 0], ["Ce", "1b", 0, 0, 0.5], ["Pt", "2c", "1/3", "2/3", 0], ["Pt", "6i", 0.5, 0, 0.3], ["B", "2d", "1/3", "2/3", 0.5]], "relaxed_in": "r²SCAN", "starting_structure": "a calculated one from the Materials Project"}, "ground_state": {"method": "r²SCAN", "program": "dft", "energy_above_hull_meV_per_atom": 19, "magnetic_order": "ferromagnetic", "kind_of_order_is_decided_in_this_method": false}, "notes_on_the_results": {"notes": ["A strained cell's electrons did not reach self-consistency.", "The remaining notes are on the crystal's structure and ground state.", "The magnetic order is undecided, since the lowest states are too close to rank with confidence.", "A further run with spin–orbit coupling ended with markedly other moments than the ground state's, which may or may not be the coupling's doing."]}, "run_times": {"this_calculation": ["r²SCAN relaxation in a fixed cell for the elastic constants (24 atoms, 420 k-points, spin-polarised, 5 steps): 36 min on 16 vCPUs (AMD EPYC).", "r²SCAN relaxation in a fixed cell for the elastic constants, with its SCF unconverged, 4 runs (24 atoms, 420 k-points, spin-polarised): 22 to 41 min each on 16 vCPUs (AMD EPYC), summing to 2.2 h.", "Together these used 44 vCPU-hours."]}}